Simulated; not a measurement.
{"formula": "YbSe4Cl6", "space_group": "P-1", "property": "Bader charges", "method": {"name": "r²SCAN+rVV10, with Bader's analysis of the density", "program": "our DFT code", "known_error": "In our tests on over 100 crystals, our DFT code's and VASP's mean charges of an element differed by 0.01 e in the median, and by about 0.3 e at most, in perchlorates, where our DFT code's match a calculation with all the electrons."}, "notes": ["Sites are numbered by element in the order of the structure's list, and are given only where an element's atoms differ by 0.05 e or more.", "A Bader charge is not an oxidation state: in a salt it's usually smaller, and in an alloy it also counts how the atoms share the space.", "Our own script averages the atoms' charges, and gives any maximum of the density on a bond between two like atoms of a non-metal or metalloid to those atoms.", "Electrons between the atoms, as in an electride, count as an atom's unless the density has a maximum there.", "The values leave out spin–orbit coupling.", "The remaining notes are on the crystal's structure and ground state.", "r²SCAN binds trivalent Yb too weakly, by about 0.6 eV for each Yb atom beyond its usual error, and divalent YbCl₂ by 0.4, in our tests against measurement. It also puts Yb's filled 4f levels too high, which narrows the gap of a compound of divalent Yb or closes it.", "r²SCAN+rVV10 can give a metal moments that are too large, or that the real one lacks, and can choose the wrong order."], "caution": "The crystal's structure or ground state is in some doubt; see the notes after the results.", "structure": {"cell": {"a": 6.165, "b": 7.82, "c": 7.217, "alpha": 70.05, "beta": 76.27, "gamma": 71.99}, "sites": [["Yb", "1a", 0, 0, 0], ["Se", "2i", 0.255, 0.6608, 0.4706], ["Se", "2i", 0.4472, 0.4, 0.3487], ["Cl", "2i", -0.0174, 0.3595, 0.8456], ["Cl", "2i", 0.2209, 0.9568, 0.6605], ["Cl", "2i", 0.3917, 0.8988, 0.1618]], "relaxed_in": "r²SCAN+rVV10", "starting_structure": "a calculated one from the Alexandria database"}, "values": {"mean_charges_e": {"Yb": 1.98, "Se": 0.36, "Cl": -0.57}, "charges_of_unlike_sites_e": {"Se1": 0.45, "Se2": 0.27, "Cl1": -0.66, "Cl2": -0.66, "Cl3": -0.4}, "mean_basin_volumes_Å3": {"Yb": 14.3, "Se": 25.5, "Cl": 30.3}}, "ground_state": {"method": "r²SCAN+rVV10", "program": "our DFT code", "energy_above_hull_meV_per_atom": 96, "magnetic_order": "antiferromagnetic", "kind_of_order_is_decided_in_this_method": false}, "notes_on_the_results": {"notes": ["The basins leave out 3% of the cell, where the density is under 0.001 electrons per bohr³.", "The remaining notes are on the crystal's structure and ground state.", "The crystal's relaxation moved far from the starting structure.", "The magnetic order is undecided, since the lowest states are too close to rank with confidence.", "With an open 4f shell on Yb, the crystal may really have a gap: in our tests r²SCAN left none in NaYbS₂, to which HSE06 gave 2.2 eV."]}, "run_times": {"this_property": ["Our DFT code, r²SCAN+rVV10 single point with Bader charges (22 atoms, 168 k-points, spin-polarised): 9.1 min on 32 vCPUs (Intel Xeon)."]}}